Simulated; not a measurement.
{"formula": "Rb3Ti3Te11", "space_group": "P2_1/c", "property": "altermagnetism and spin splitting", "method": {"name": "r²SCAN+rVV10", "program": "dft", "known_error": "Its classing of a given order agreed with a second analysis for all 137 antiferromagnets in our tests, so it is as sure as the calculated order and structure."}, "notes": ["These values belong to the calculated collinear order, which may well not be the real one, and another order would have others.", "The values leave out spin–orbit coupling.", "The remaining notes are on the crystal's structure and ground state.", "Without a U, the gap in r²SCAN+rVV10 of a compound with moments on an open d shell can be several times too narrow.", "r²SCAN+rVV10 can choose the wrong magnetic order, or give one to a crystal that really has none."], "caution": "The crystal's structure or ground state is in some doubt; see the notes after the results.", "values": {"is_altermagnet": false, "largest_spin_moment_within_a_sphere_μB": 0.37, "best_other_order_less_best_altermagnet_meV_per_magnetic_atom": -2.7}, "structure": {"cell": {"a": 10.624, "b": 15.106, "c": 17.771, "beta": 123.65}, "sites": [["Rb", "4e", 0.0726, 0.0266, 0.1463], ["Rb", "4e", 0.2104, 0.6214, 0.9428], ["Rb", "4e", 0.4262, 0.1109, 0.8759], ["Ti", "4e", 0.1499, 0.7002, 0.1824], ["Ti", "4e", 0.1616, 0.216, 0.9785], ["Ti", "4e", 0.4541, 0.1879, 0.175], ["Te", "4e", 0.0563, 0.2089, 0.8038], ["Te", "4e", 0.0841, 0.1055, 0.4736], ["Te", "4e", 0.0926, 0.5328, 0.2246], ["Te", "4e", 0.1381, 0.693, 0.5508], ["Te", "4e", 0.1891, 0.2157, 0.6327], ["Te", "4e", 0.2856, 0.0598, 0.0435], ["Te", "4e", 0.3286, 0.6644, 0.3719], ["Te", "4e", 0.3568, 0.6593, 0.7361], ["Te", "4e", 0.3548, 0.5657, 0.1907], ["Te", "4e", 0.4134, 0.1491, 0.3142], ["Te", "4e", 0.4397, 0.2007, 0.5409]], "relaxed_in": "r²SCAN+rVV10", "starting_structure": "a measured one from the Crystallography Open Database"}, "ground_state": {"method": "r²SCAN+rVV10", "program": "dft", "energy_above_hull_meV_per_atom": 0, "magnetic_order": "antiferromagnetic", "kind_of_order_is_decided_in_this_method": false}, "notes_on_the_results": {"notes": ["In the calculated order, spins are parallel out to 6.54 Å, and opposed in all of the Ti2–Ti2 pairs at 7.61 Å and in none of the Ti2–Ti3 pairs at 7.71 Å. An element's sites are numbered as they come in the structure. The real crystal's pattern can be another.", "It isn't an altermagnet, since an inversion takes one spin's atoms to the other's, which makes the two spins' bands the same at every k-point. Of the orders that were searched, the best altermagnet lies 2.7 meV per Ti higher. That compares the best order of each sort on the structure and k-points of the search's rougher runs, and so leaves out what each gains by relaxing. The two oppose about the same shares of the near pairs of spins, so a list of orders by those shares may show them as one.", "The remaining notes are on the crystal's structure and ground state.", "The magnetic order is undecided, since the lowest states are too close to rank with confidence.", "The ground state's band edges weren't searched for again with spin–orbit coupling, so its gap with that may be too wide."]}}